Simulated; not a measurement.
{"formula": "Cs4BaNp3O12", "space_group": "Im-3m", "property": "relaxed structure and formation energy", "method": {"name": "r²SCAN+U (U = 1 eV on Np)", "program": "dft", "known_error": "On 18 oxides and halides of Np and Pu in our tests, each left out of the fit of its elements' energies, it missed measured formation enthalpies by 0.04 eV per atom on average, but, partly against estimated enthalpies, it put some halides 0.05 to 0.27 too low."}, "notes": ["A learned potential took the relaxation's first steps, and DFT finished it. No distortion of lower symmetry was looked for, except any that an order of spins or orbitals brings, so the crystal may be unstable against one.", "The values with spin–orbit coupling rest on a further run, with no atom moved and the spins started along c. All the others leave it out.", "The hull is built from a list of measured and predicted phases of these elements, in the same method. Most of those were relaxed by a learned potential and then loosely by DFT, which in a few left the potential's cell as it was.", "The energies of the metals with a U, and of O₂, F₂ and Cl₂, each have a shift that is fitted to measured formation enthalpies.", "A label such as O1 counts that element's sites, in the structure's order.", "The formation energy is relative to bcc Cs, bcc Ba, Np's fitted energy and O₂'s fitted energy.", "Our list of phases has no other structure of this formula, so none was compared.", "The moments on neptunium are the spins alone, without the orbital moment, which opposes the spin and is usually as large or larger. The real moments on neptunium, and their order, may be quite different, or they may vanish.", "Neptunium has no stable isotope, so this crystal is radioactive.", "Its gap is called direct or indirect in the zone of the magnetic cell, which is twice as large as the crystal's primitive cell and folds its bands.", "The formation energy isn't corrected for spin–orbit coupling.", "In our tests on NpO₂ and PuO₂, the gap in r²SCAN+U was 0.9 to 1.4 eV too narrow (against the measured gaps in McCleskey et al., J. Appl. Phys. 113, 013515, 2013).", "With spin–orbit coupling a gap in r²SCAN+U is usually too narrow, so it needn't be nearer the real one than the gap without.", "r²SCAN+U can choose the wrong magnetic order, or give one to a crystal that really has none."], "caution": "Some of these results are doubtful; see the notes after them.", "values": {"formation_energy_eV_per_atom": -2.774, "energy_above_hull_meV_per_atom": 49, "band_gap_eV": 2.12, "gap_is_direct": true, "least_direct_gap_eV": 2.12, "density_g_per_cm3": 7.28, "volume_Å3_per_atom": 17.94, "magnetic_order": "antiferromagnetic", "kind_of_order_is_decided_in_this_method": true, "net_moment_μB_per_formula_unit": 0.0, "band_gap_with_spin_orbit_eV": 1.3, "dimensions_of_bonding": 3, "is_polar": false, "nearest_neighbours_Å": {"Np–O": 1.88, "Ba–O": 2.59, "Cs–O": 3.17}, "neighbours": {"Cs": "12 O (6 at 3.17 and 6 at 3.19 Å) [CsO₁₂ cuboctahedron]", "Ba": "6 O at 2.59 Å [BaO₆ octahedron]", "Np": "6 O (2 at 1.88 and 4 at 2.24 Å, the nearest two 180° apart) [NpO₆ octahedron, uneven bonds]", "O1": "2 Np at 2.24 Å (180° apart) and 4 Cs at 3.17 Å", "O2": "1 Np at 1.88 Å, 1 Ba at 2.59 Å and 4 Cs at 3.19 Å"}, "shortest_distances_of_other_pairs_Å": {"Cs–Ba": 3.88, "Cs–Np": 3.88}, "lowest_mixture_of_other_formulas": [{"formula": "Cs2NpO4", "space_group": "I4/mmm", "share_of_atoms": 0.7, "formation_energy_eV_per_atom": -2.649, "structure_is_from": "the Materials Project"}, {"formula": "BaNpO4", "space_group": "Pbcm", "share_of_atoms": 0.3, "formation_energy_eV_per_atom": -3.227, "structure_is_from": "the Materials Project"}], "energy_above_that_mixture_meV_per_atom": 49}, "structure": {"cell": {"a": 8.953}, "sites": [["Cs", "8c", 0.25, 0.25, 0.25], ["Ba", "2a", 0, 0, 0], ["Np", "6b", 0, 0.5, 0.5], ["O", "12d", 0.25, 0, 0.5], ["O", "12e", 0.2896, 0, 0]], "relaxed_in": "r²SCAN+U (U = 1 eV on Np)", "before_relaxation": {"source": "a calculated one from the Alexandria database", "space_group": "Im-3m", "cell": {"a": 9.042}, "sites": [["Cs", "8c", 0.25, 0.25, 0.25], ["Ba", "2a", 0, 0, 0], ["Np", "6b", 0, 0.5, 0.5], ["O", "12d", 0.25, 0, 0.5], ["O", "12e", 0.2891, 0, 0]]}}, "notes_on_the_results": {"notes": ["Through its 6 O, Ba shares corners with 6 Np. Through its 6 O, Np shares corners with 2 Ba and 4 Np (Np–O–Np 180°). That count leaves out Cs.", "Occupations of the f shells' natural orbitals, out of 1 for each spin, with U = 1 eV on Np: Np, majority 1.00, 0.52, 0.29 × 2, 0.15 × 2, 0.10 and minority 0.44, 0.20 × 2, 0.13 × 2, 0.10, 0.00. These 5f orbitals are found without spin–orbit coupling, which would mix them, so the real states are combinations of them.", "The electrons with a U may settle in several states, and this is the lowest that a search found in this cell.", "Its band edges weren't searched for again with spin–orbit coupling, so its gap with that may be too wide."]}, "run_times": {"relaxation_and_ground_state": ["The learned potential PET-OMat, first guess at the structure, which DFT may not use (20 atoms): 8 s on 4 vCPUs (Intel Xeon).", "r²SCAN+U single point, 10 runs: from 6 s (20 atoms, 3×3×3 k-mesh, light settings) to 39 s (40 atoms, 16 k-points, spin-polarised, light settings) on 4 vCPUs (AMD EPYC), summing to 3.7 min.", "r²SCAN+U single point, 4 runs (spin-polarised): from 14 s (40 atoms, 3×3×3 k-mesh, light settings) to 54 s (40 atoms, 54 k-points) on 16 vCPUs (Intel Xeon), summing to 1.7 min.", "r²SCAN+U search for the lowest filling of the orbitals, 2 runs (spin-polarised, light settings): 14 s (40 atoms, 4 k-points) and 63 s (20 atoms, 2×2×2 k-mesh) on 4 vCPUs (AMD EPYC).", "r²SCAN+U relaxation (20 atoms, 3×3×3 k-mesh, spin-polarised, 5 steps): 28 s on 16 vCPUs (Intel Xeon).", "r²SCAN+U single point with band energies, 3 runs (40 atoms, spin-polarised): from 23 s (3×3×3 k-mesh, bands at 7 k-points) to 79 s (54 k-points, bands at 26 k-points) on 16 vCPUs, summing to 2.2 min.", "r²SCAN+U+SOC single point with band energies (40 atoms, 3×3×3 k-mesh, bands at 7 k-points): 15 min on 16 vCPUs (Intel Xeon).", "Together these used 5.5 vCPU-hours."]}}